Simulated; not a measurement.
{"formula": "Cs2Ce2VSe6", "space_group": "C2/m", "property": "band gap", "method": {"name": "HSE06, without phonons or spin–orbit coupling", "program": "dft", "known_error": "In our tests on 44 magnetic insulators of 3d metals, HSE06 missed the measured gap, mostly an edge of absorption, by 0.7 eV on average, and was usually too wide."}, "notes": ["The least direct gap is taken within one spin.", "HSE06's band edges were sought on its k-mesh, at points where the ground state's bands lie at or near their edges, and where its own levels pointed to a narrower gap. So a place that symmetry doesn't fix is usually taken from those bands, and is only rough.", "HSE06 can open a false gap in a magnetic chalcogenide, pnictide or intermetallic compound of V, Cr, Fe, Co or Ni that is really a metal, or make a real gap far too wide: in one of our tests three times the measured one.", "Coordinates of k are in the reciprocal axes of the conventional cell.", "The remaining notes are on the crystal's structure and ground state.", "r²SCAN leaves the 4f electron of trivalent Ce at the Fermi level, which can make an insulator a metal. A partly filled 4f shell has several states in r²SCAN, and a calculation can end in one that is up to 0.1 eV per atom above the lowest.", "r²SCAN+rVV10 can choose the wrong magnetic order, or give one to a crystal that really has none."], "caution": "Some of these results are doubtful; see the notes after them.", "structure": {"cell": {"a": 7.065, "b": 12.08, "c": 8.844, "beta": 105.96}, "sites": [["Cs", "4g", 0, 0.1708, 0], ["Ce", "4h", 0, 0.3326, 0.5], ["V", "2c", 0, 0, 0.5], ["Se", "4i", 0.2496, 0, 0.3202], ["Se", "8j", 0.2209, 0.1554, 0.6821]], "relaxed_in": "r²SCAN+rVV10", "starting_structure": "a calculated one from the Alexandria database"}, "values": {"band_gap_eV": 0.09, "gap_type": "indirect", "valence_top_at": "near k = (0.67, 0, −0.33)", "conduction_bottom_at": "near k = (0.48, 0, −0.66)", "least_direct_gap_eV": 0.17, "least_direct_gap_at": "near k = (0.48, 0, −0.66)"}, "ground_state": {"method": "r²SCAN+rVV10", "program": "dft", "energy_above_hull_meV_per_atom": 89, "band_gap_eV": 0.33, "magnetic_order": "ferromagnetic", "kind_of_order_is_decided_in_this_method": false}, "notes_on_the_results": {"notes": ["Both edges belong to the majority spin.", "HSE06's state is the lower of two that were found with the d or f orbitals filled differently, by 39 meV per atom.", "The remaining notes are on the crystal's structure and ground state.", "The magnetic order is undecided, since the lowest states are too close to rank with confidence."]}, "run_times": {"this_property": ["HSE06 single point with band energies, 2 runs (11 atoms, 3×3×3 k-mesh, bands at 7 k-points, spin-polarised): 9.8 to 17 min each on 16 vCPUs (Intel Xeon).", "PBEsol+U single point, 6 runs (11 atoms, 8 k-points, spin-polarised): 24 to 64 s each on 4 vCPUs (Intel Xeon), summing to 4.3 min.", "PBEsol+U search for the lowest filling of the orbitals (11 atoms, 8 k-points, spin-polarised, light settings): 4.4 min on 4 vCPUs (Intel Xeon).", "Together these used 7.7 vCPU-hours."]}}